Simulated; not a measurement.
{"formula": "Zn3As2O6", "space_group": "Pbam", "property": "spin–orbit splittings at the band edges", "method": {"name": "r²SCAN with spin–orbit coupling", "program": "dft", "known_error": "In our tests on 11 semiconductors with no atom heavier than tellurium, r²SCAN's split-off energies were typically 5% under the measured ones (in Carrier and Wei, arXiv:cond-mat/0403409), while its gaps are usually too narrow, and its spin splittings have had only one test against measurement (Sakano et al., arXiv:1205.3005)."}, "notes": ["The bands, and so the gap, were made self-consistent with spin–orbit coupling, with no atom moved.", "The crystal has an inversion, which with time reversal keeps every level twofold, so no band's spins are split.", "The remaining notes are on the crystal's structure and ground state.", "The gap in r²SCAN is typically 20 to 30% too narrow, by our tests."], "structure": {"cell": {"a": 6.139, "b": 14.375, "c": 7.818}, "sites": [["Zn", "4e", 0, 0, 0.1852], ["Zn", "8i", 0.067, 0.2217, 0.2844], ["As", "4g", 0.0885, 0.6254, 0], ["As", "4h", 0.2268, 0.4017, 0.5], ["O", "4g", 0.1657, 0.0614, 0], ["O", "4h", 0.164, 0.2812, 0.5], ["O", "8i", 0.0863, 0.8957, 0.3261], ["O", "8i", 0.1524, 0.6998, 0.1748]], "relaxed_in": "r²SCAN", "starting_structure": "a measured one from the Crystallography Open Database"}, "values": {"r²SCAN_gap_without_the_coupling_eV": 3.9, "r²SCAN_gap_with_the_coupling_eV": 3.89, "valence_top_at": "Γ", "conduction_bottom_at": "Γ", "valence_spin_splitting_meV": 0, "valence_spin_splitting_coefficient_α_eV_Å": 0, "conduction_spin_splitting_meV": 0, "conduction_spin_splitting_coefficient_α_eV_Å": 0}, "ground_state": {"method": "r²SCAN", "program": "dft", "energy_above_hull_meV_per_atom": 0, "magnetic_order": "none"}, "notes_on_the_results": {"notes": ["Without the coupling, neither edge is a threefold level that lies clear of the other bands, so no split-off energy is given."]}, "run_times": {"this_property": ["r²SCAN+SOC single point with band energies (44 atoms, 18 k-points, with a search for the band edges over many further k-points): 87 s on 16 vCPUs (AMD EPYC)."]}}